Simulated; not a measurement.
{"formula": "BaSrCuGe3", "space_group": "Fmmm", "property": "relaxed structure and formation energy", "method": {"name": "r²SCAN", "program": "dft", "known_error": "On alloys and other crystals with few anions or none in our tests, it missed measured formation enthalpies by 0.05 eV per atom and volumes by 1.5% on average. Its competing phases and elements may have used any of our builds. Put on one zero, their energies agreed within 0.13 meV per atom in nine of ten, but about one magnetic run in fifty ended in another state."}, "notes": ["A learned potential took the relaxation's first steps, and DFT finished it. No distortion of lower symmetry was looked for, except any that an order of spins or orbitals brings, so the crystal may be unstable against one.", "The hull is built from a list of measured and predicted phases of these elements, in the same method. Most of those were relaxed by a learned potential and then loosely by DFT, which in a few left the potential's cell as it was.", "In our tests the cohesive energies of 22 transition metals missed by 0.4 eV per atom on average, and a compound carries its elements' errors in proportion.", "The states at the Fermi level are averaged over about 0.1 eV.", "A label such as Ge1 counts that element's sites, in the structure's order.", "The formation energy is relative to bcc Ba, fcc Sr (ferromagnetic in r²SCAN, unlike the real metal; the moments lower that metal by about 8 meV per Sr atom), fcc Cu and diamond Ge.", "Our list of phases has no other structure of this formula, so none was compared."], "structure": {"cell": {"a": 8.552, "b": 9.698, "c": 14.682}, "sites": [["Ba", "8h", 0, 0.2438, 0], ["Sr", "8f", 0.25, 0.25, 0.25], ["Cu", "8i", 0, 0, 0.333], ["Ge", "8i", 0, 0, 0.1722], ["Ge", "16n", 0.2442, 0, 0.4135]], "relaxed_in": "r²SCAN", "before_relaxation": {"source": "a calculated one from the Open Quantum Materials Database", "space_group": "Fmmm", "cell": {"a": 8.629, "b": 9.634, "c": 14.819}, "sites": [["Ba", "8h", 0, 0.2433, 0], ["Sr", "8f", 0.25, 0.25, 0.25], ["Cu", "8i", 0, 0, 0.3323], ["Ge", "8i", 0, 0, 0.1713], ["Ge", "16n", 0.2433, 0, 0.4138]]}}, "values": {"formation_energy_eV_per_atom": -0.609, "energy_above_hull_meV_per_atom": 0, "cohesive_energy_eV_per_atom": 3.84, "band_gap_eV": 0.0, "states_at_fermi_level_per_eV_per_atom": 0.15, "unenhanced_sommerfeld_coefficient_mJ_per_K2_per_mol_of_atoms": 0.35, "density_g_per_cm3": 5.52, "volume_Å3_per_atom": 25.37, "magnetic_order": "none", "dimensions_of_bonding": 3, "is_polar": false, "nearest_neighbours_Å": {"Cu–Ge": 2.36, "Sr–Ge": 3.41, "Ba–Ge": 3.46}, "neighbours": {"Ba": "10 Ge (6 at 3.46 and 4 at 3.49 Å), 2 Cu at 3.49 Å, 4 Sr at 4.25 Å and 2 Ba at 4.28 Å", "Sr": "8 Ge (4 at 3.41 and 4 at 3.43 Å), 4 Cu at 3.45 Å and 4 Ba at 4.25 Å", "Cu": "3 Ge (1 at 2.36 and 2 at 2.40 Å), 4 Sr at 3.45 Å and 2 Ba at 3.49 Å", "Ge1": "1 Cu at 2.36 Å, 2 Ge at 2.52 Å, 4 Sr at 3.43 Å and 2 Ba at 3.46 Å", "Ge2": "1 Cu at 2.40 Å, 2 Ge at 2.52 and 2.54 Å, 2 Sr at 3.41 Å and 4 Ba (2 at 3.46 and 2 at 3.49 Å)"}, "lowest_mixture_of_other_formulas": [{"formula": "Ba2CuGe3", "space_group": "Fmmm", "share_of_atoms": 0.5, "formation_energy_eV_per_atom": -0.602, "structure_is_from": "OQMD"}, {"formula": "Sr2CuGe3", "space_group": "Fmmm", "share_of_atoms": 0.5, "formation_energy_eV_per_atom": -0.617, "structure_is_from": "Alexandria"}], "energy_above_that_mixture_meV_per_atom": 0}, "notes_on_the_results": {"notes": ["The relaxed crystal is itself among the listed phases, one from OQMD.", "No moments survive from a start with parallel spins.", "Its electrons could fill whole bands, but these overlap the next by at least 0.75 eV."]}, "run_times": {"relaxation_and_ground_state": ["The learned potential PET-MAD, first guess at the structure, which DFT may not use (12 atoms): 10 s on 4 vCPUs (AMD EPYC).", "r²SCAN single point, 3 runs (12 atoms): from 13 s (128 k-points, light settings) to 23 s (128 k-points, spin-polarised, light settings) on 4 vCPUs (AMD EPYC), summing to 52 s.", "r²SCAN single point (12 atoms, 288 k-points): 12 s on 16 vCPUs (AMD EPYC).", "r²SCAN relaxation (12 atoms, 147 k-points, 5 steps): 14 s on 16 vCPUs (AMD EPYC).", "r²SCAN single point with band energies (12 atoms, 144 k-points, bands at 137 k-points): 26 s on 16 vCPUs (AMD EPYC).", "Together these used 18 vCPU-minutes."]}}